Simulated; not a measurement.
{"formula": "ZnTe", "space_group": "F-43m", "property": "phonon-limited carrier mobility", "of": {"carriers": "holes"}, "method": {"name": "Iterated Boltzmann equation with all phonons and electron–phonon matrix elements in PBEsol at the structure given, dipoles and quadrupoles included, on bands that our own script fitted to HSE06's, with spin–orbit coupling in the bands but not in the permittivities", "program": "ABINIT 10.8.3, and our DFT code for HSE06's bands", "known_error": "It leaves out defects, dopants and two-phonon scattering, and in our tests on ten mobilities it gave 0.7 to 3.2 times the measured value, and typically 1.7 times."}, "notes": ["The remaining notes are on the crystal's structure and ground state.", "The gap in r²SCAN+rVV10 is typically 20 to 30% too narrow, by our tests.", "With spin–orbit coupling a gap in r²SCAN+rVV10 is usually too narrow, so it needn't be nearer the real one than the gap without."], "structure": {"cell": {"a": 6.082}, "sites": [["Zn", "4a", 0, 0, 0], ["Te", "4c", 0.25, 0.25, 0.25]], "relaxed_in": "r²SCAN+rVV10", "starting_structure": "a measured one from the Crystallography Open Database"}, "values": {"drift_mobility_300K_cm2_per_V_s": 170, "weighted_mobility_300K_cm2_per_V_s": 100, "diffusion_coefficient_300K_cm2_per_s": 4.4, "momentum_relaxation_time_300K_fs": 45, "acoustic_branches_share_of_resistance_to_nearest_5_percent": 10, "conductivity_mass_300K_in_electron_masses": 0.47, "density_of_states_mass_of_all_valleys_300K_in_electron_masses": 0.71, "effective_density_of_states_300K_1e19_per_cm3": 1.5, "modelled_seebeck_coefficient_at_1e18_per_cm3_300K_microvolt_per_K": 420, "modelled_highest_power_factor_300K_microwatt_per_cm_K2": 14, "electronic_permittivity": 7.5, "static_permittivity": 10.0, "highest_phonon_energy_meV": 26}, "measured": ["The measured hole mass is 0.6 mₑ, for the heavy hole (quoted by Karazhanov et al., arXiv:cond-mat/0608107, 2006).", "The measured static permittivity is 10.1, at 300 K (quoted by Li, Journal of Physical and Chemical Reference Data, 1984).", "The measured electronic permittivity is 7.28, at 300 K, from the refractive index (quoted by Li, Journal of Physical and Chemical Reference Data, 1984).", "A static permittivity can change greatly with temperature where a phonon is soft."], "ground_state": {"method": "r²SCAN+rVV10", "program": "our DFT code", "energy_above_hull_meV_per_atom": 0, "magnetic_order": "none"}, "notes_on_the_results": {"notes": ["The holes lie in one valley at Γ. The band nearest the gap holds 93% of the holes, and the next bands hold the rest.", "The permittivities are PBEsol's, with its gap widened by 1.10 eV, as much as HSE06 widens it between PBEsol's edges. 1/ε∞ − 1/ε₀, together with the polar phonons' energy, sets how strongly those of long wavelength scatter. At shorter wavelengths the scattering keeps more of PBEsol's own screening.", "The Seebeck coefficient and the power factor are from a model with these carriers alone, in which the conductivity is a power of the energy, fitted to the Boltzmann equation's solution. The power factor is the highest within the doping that the model covers, at about 2 × 10¹⁹ per cm³. The model leaves out scattering by dopants, screening by their carriers, and phonon drag. In our tests on 19 samples of seven crystals, within the doping that it covers, it gave 0.3 to 1.4 times the measured Seebeck coefficients, and typically 0.8 times. It gave 1.2 to 6 times four measured power factors. With a third as many wavevectors the power factor is 16% higher.", "With PBEsol's own bands (conductivity mass 0.49 mₑ) and electronic permittivity (9.3), the mobility would be about 1.3 times as high. With a third as many wavevectors for the carriers, the mobility changes by under 2%."]}, "run_times": {"this_property": ["ABINIT, PBEsol search for band valleys with its ground state (2 atoms, bands with spin–orbit coupling): 2.2 min on 32 vCPUs (AMD EPYC).", "ABINIT, PBEsol DFPT electron–phonon coupling with its ground state and iterative Boltzmann mobilities (2 atoms, 4×4×4 q-mesh, k-meshes up to 66×66×66 near the band edge, bands with spin–orbit coupling): 20 min on 32 vCPUs (AMD EPYC)."]}}